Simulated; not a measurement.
{"formula": "C13H15ClN2O6", "space_group": "P2_1", "property": "effective masses", "method": {"name": "r²SCAN+rVV10 without spin–orbit coupling or phonons, as the bare bands' conductivity masses, averaged over each edge's carriers at 300 K", "program": "The DFT code and BoltzTraP2 26.3.1"}, "notes": ["A carrier's mass is the harmonic mean over directions.", "The distance to the next band is the least at one k-point, among the states within 0.1 eV of the edge.", "A density-of-states mass gives the effective density of states at 300 K, and can lie under the conductivity mass where a band isn't parabolic.", "Values are capped at 50 mₑ. A heavier mass is only rough, and the interpolation's noise can make it far too light.", "Coordinates of k are in the reciprocal axes of the conventional cell.", "The remaining notes are on the crystal's structure and ground state.", "In a crystal of molecules, the gap in r²SCAN+rVV10 was typically 35 to 45% narrower than by G₀W₀ in our tests."], "caution": "The crystal's structure or ground state is in some doubt; see the notes after the results.", "values": {"electron_mass_mₑ": 4.4, "electron_masses_by_direction_mₑ": {"along b": 2.2, "along a": 4.5, "normal to the ab plane": "over 50"}, "electron_density_of_states_mass_mₑ": 4.2, "effective_density_of_conduction_states_at_300_K_per_cm3": 2.2e+20, "conduction_bottom_at": "zone-boundary point k = (0, 0, 0.5)", "distance_to_the_next_conduction_band_eV": 0.11, "hole_mass_mₑ": "over 50", "hole_masses_by_direction_mₑ": {"along b": 46, "along a": "over 50", "normal to the ab plane": "over 50"}, "hole_density_of_states_mass_mₑ": 16, "effective_density_of_valence_states_at_300_K_per_cm3": 1.6e+21, "valence_top_at": "Γ", "distance_to_the_next_valence_band_eV": 0.0}, "structure": {"cell": {"a": 5.069, "b": 10.542, "c": 13.022, "beta": 92.07}, "sites": [["C", "2a", 0.0385, -0.0048, 0.0631], ["C", "2a", 0.0667, 0.9556, 0.9633], ["C", "2a", 0.0704, 0.4472, 0.2236], ["C", "2a", 0.098, 0.5004, 0.1175], ["C", "2a", 0.1687, 0, 0.7215], ["C", "2a", 0.1581, 0.5826, 0.9115], ["C", "2a", 0.2328, 0.9147, 0.6308], ["C", "2a", 0.2573, 0.3418, 0.6424], ["C", "2a", 0.3258, 0.2067, 0.6681], ["C", "2a", 0.2895, 0.5878, 0.0953], ["C", "2a", 0.3224, 0.6267, 0.994], ["C", "2a", 0.4014, 0.7077, 0.5924], ["C", "2a", 0.3022, 0.1953, 0.4022], ["H", "2a", 0.0585, 0.3523, 0.6087], ["H", "2a", 0.0655, 0.6609, 0.3179], ["H", "2a", 0.0494, 0.3445, 0.2177], ["H", "2a", 0.2185, 0.887, 0.9472], ["H", "2a", 0.3029, 0.6211, 0.6161], ["H", "2a", 0.2683, 0.3973, 0.7134], ["H", "2a", 0.2479, 0.4667, 0.2708], ["H", "2a", 0.2105, 0.2844, 0.4244], ["H", "2a", 0.3409, 0.9951, 0.7742], ["H", "2a", 0.3284, 0.6779, 0.8129], ["H", "2a", 0.4022, 0.3795, 0.5906], ["H", "2a", 0.3256, 0.7351, 0.5163], ["H", "2a", 0.2414, 0.1211, 0.4547], ["H", "2a", 0.4167, 0.6279, 0.1551], ["H", "2a", 0.231, 0.1701, 0.3247], ["O", "2a", 0.2017, 0.9422, 0.5412], ["O", "2a", 0.1795, 0.6171, 0.8144], ["O", "2a", 0.3247, 0.8037, 0.6663], ["O", "2a", 0.3132, 0.2427, 0.9542], ["O", "2a", 0.4339, 0.2479, 0.1155], ["O", "2a", 0.5566, 0.1678, 0.6717], ["N", "2a", 0.124, 0.1299, 0.6911], ["N", "2a", 0.4627, 0.2104, 0.025], ["Cl", "2a", 0.237, 0.9331, 0.1612]], "relaxed_in": "r²SCAN+rVV10", "starting_structure": "a measured one from the Crystallography Open Database"}, "ground_state": {"method": "r²SCAN+rVV10", "program": "dft", "energy_above_hull_meV_per_atom": 309, "magnetic_order": "none"}, "notes_on_the_results": {"notes": ["The conduction band comes within 0.02 eV of its bottom at Γ too.", "Electrons, whose edge lies at the zone-boundary point k = (0, 0, 0.5): 2.16 mₑ along b, 4.53 along a and over 740 normal to the ab plane, with a harmonic mean of 4.38. Their band comes within 0.02 eV of that edge at Γ, where the gap counts as direct. Their density-of-states mass, with all bands and valleys, is 4.25 mₑ. At the edge's own wavevector, the next band lies 0.31 eV higher. Among the states within 0.1 eV of the edge, that vertical distance falls to about 0.11 eV.", "Holes, whose edge lies at Γ: 45.8 mₑ along b, 56 along a and 530 normal to the ab plane, with a harmonic mean of 72. Their density-of-states mass, with all bands and valleys, is 16.0 mₑ. At the edge's own wavevector, the next band lies 0.04 eV lower. Among the states within 0.1 eV of the edge, that vertical distance falls to zero.", "The remaining notes are on the crystal's structure and ground state.", "The crystal's relaxation moved far from the starting structure."], "on_the_method": {"known_error": "We have no test on crystals of molecules or on bands as narrow as its electrons' and holes', whose masses depend strongly on the functional, and whose real carriers often hop as small polarons."}}, "run_times": {"this_property": ["r²SCAN+rVV10 single point with band energies, 6 runs (74 atoms, 16 k-points): from 18 s (bands at 1 k-point) to 3.7 min (bands at 320 k-points) on 16 vCPUs (Intel Xeon), summing to 11 min.", "BoltzTraP2, band interpolation and Boltzmann transport (74 atoms, 8 bands, 231 irreducible k-points): 3 s on 4 vCPUs (Intel Xeon).", "Together these used 3.1 vCPU-hours."]}}